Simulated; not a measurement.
{"formula": "ScPt4", "space_group": "Imma", "property": "orbital make-up of the electronic states", "method": {"name": "r²SCAN, with Löwdin's projections of the states", "program": "our DFT code", "known_error": "In our tests on 61 crystals, our DFT code and VASP agreed within 0.05 eV on a centre and 1 point on a share nine times in ten, but another choice of orbitals often changes a share by 10 to 60% of itself, and typically moves a centre by 0.1 eV, or by 0.3 for an early metal's d and 0.7 for a metal's p."}, "notes": ["Our DFT code projects the states on free atoms' orbitals, made orthogonal by Löwdin's method, and our own script averages over energy, so counts and shares are approximate.", "A shell's centre is the mean energy of the middle 80% of its filled states, over all its element's atoms, and its marks are the means around their 10% and 90% points. Its count includes its share of the bonds, so a formally empty shell has one too.", "Energies are from the Fermi level, and states are counted down to −12 eV, or −17 for Sc 3d. A shell may have gaps between its marks, so its centre is a mean and needn't be a level. Weight in a distant band can pull a mark far out, and the centre too.", "Densities of states are of both spins, and are converged to about 5%, except beside narrow peaks and in dips. Those at the Fermi level are averaged over about 0.1 eV, so beside a steep edge they take in its tail.", "The rest of the states lies in shells that aren't named, such as most elements' outer s, or in no orbital, as between the atoms. Most metals' empty p shells aren't projected on, so their neighbours' counts and shares take in part of that weight.", "The d shell of Sc is wide enough to take in part of the neighbours' states, so its weight in the filled states and at the Fermi level can be too high.", "These states are calculated without spin–orbit coupling, which would split Pt 5d."], "values": {"filled_shells": {"Sc 3d": {"electrons_per_atom": 1.8, "centre_eV": -3.13, "lower_mark_eV": -5.9, "upper_mark_eV": -0.8}, "Pt 5d": {"electrons_per_atom": 9.0, "centre_eV": -3.42, "lower_mark_eV": -5.7, "upper_mark_eV": -1.1}}, "states_at_the_fermi_level_per_eV_per_atom": 0.61, "mean_states_per_eV_per_atom_in_ranges_from_the_fermi_level": {"−1.5 to 0 eV": 0.9, "−0.3 to 0 eV": 0.56, "0 to 0.3 eV": 0.56, "0 to 1.5 eV": 0.39}, "shares_at_the_fermi_level_percent": {"Pt 5d": 81, "Sc 3d": 7, "the rest": 12}, "states_at_the_fermi_level_per_eV_per_atom_of_its_element": {"Sc 3d": 0.21, "Pt 5d": 0.61}}, "structure": {"cell": {"a": 4.111, "b": 5.563, "c": 13.993}, "sites": [["Sc", "4e", 0, 0.25, 0.3943], ["Pt", "4a", 0, 0, 0], ["Pt", "4e", 0, 0.25, 0.5996], ["Pt", "8h", 0, 0.0061, 0.8079]], "relaxed_in": "r²SCAN", "starting_structure": "a calculated one from the Alexandria database"}, "ground_state": {"method": "r²SCAN", "program": "our DFT code", "energy_above_hull_meV_per_atom": 56, "magnetic_order": "none"}, "notes_on_the_results": {"notes": ["Within 1.5 eV of the Fermi level the density of states, per eV and atom and averaged over about 0.1 eV, is highest (1.38) at the lower end of that range. Within 1.5 eV of the Fermi level it is lowest (0.16) at +1.00 eV."]}, "run_times": {"this_property": ["Our DFT code, r²SCAN single point with density of states (10 atoms, 9×9×9 k-mesh, 17×17×17 k-mesh for the density of states): 30 s on 16 vCPUs (AMD EPYC)."]}}